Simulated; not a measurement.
{"formula": "La4IrPt2", "space_group": "C2/m", "property": "plasma frequency and Fermi velocity", "method": {"name": "r²SCAN", "program": "The DFT code and BoltzTraP2 26.3.1", "known_error": "In our tests on 28 metals, its plasma frequencies missed the measured ones by 13% in the median and were mostly too high, most of all in the magnets Fe and FeSn, at 1.7 and 2.6 times the measured."}, "notes": ["BoltzTraP2 interpolated the bands from 2017 irreducible k-points. The sums over the Fermi surface are at 300 K, without spin–orbit coupling. The plasma frequency is Drude's, unscreened. All electrons are taken to have one mean free path λ, which isn't calculated. Correlations that make electrons heavier are left out."], "values": {"plasma_frequency_eV": 3.08, "rms_fermi_velocity_1e5_m_per_s": 4.21, "resistivity_times_mean_free_path_1e-16_ohm_m2": 22.4, "lowest_plasma_frequency_eV": 2.74, "highest_plasma_frequency_eV": 3.33, "resistivity_times_mean_free_path_along_best_axis_1e-16_ohm_m2": 19.1, "resistivity_times_mean_free_path_along_worst_axis_1e-16_ohm_m2": 28.0}, "structure": {"cell": {"a": 15.011, "b": 4.367, "c": 7.19, "beta": 117.2}, "sites": [["La", "4i", 0.1344, 0, 0.7989], ["La", "4i", 0.3847, 0, 0.7188], ["Ir", "2a", 0, 0, 0], ["Pt", "4i", 0.2457, 0, 0.2524]], "relaxed_in": "r²SCAN", "starting_structure": "a calculated one from the Alexandria database"}, "ground_state": {"method": "r²SCAN", "program": "dft", "energy_above_hull_meV_per_atom": 56, "magnetic_order": "none"}, "notes_on_the_results": {"notes": ["The plasma frequency is 3.33 eV at 24° from [101], 3.15 along b and 2.74 at 18° from [10−1], with a root mean square of 3.08. On their own k-mesh, these sums have 0.62 states per eV and atom at the Fermi level.", "The resistivity times λ is 19.1 × 10⁻¹⁶ Ω m² at 27° from [101], 21.9 along b and 28.0 at 16° from [10−1], with a harmonic mean of 22.4."]}, "run_times": {"this_property": ["r²SCAN single point with band energies, 8 runs (7 atoms, 225 k-points): from 11 s (bands at 112 k-points) to 34 s (bands at 1,009 k-points) on 16 vCPUs (AMD EPYC), summing to 3.2 min.", "BoltzTraP2, band interpolation and Boltzmann transport, 4 runs (7 atoms, 5 bands): from 3 s (112 irreducible k-points) to 16 s (2,017 irreducible k-points) on 4 vCPUs (AMD EPYC), summing to 26 s.", "Together these used 53 vCPU-minutes."]}}